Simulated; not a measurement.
{"formula": "SrCaSn2Cl8", "space_group": "P-1", "property": "orbital make-up of the electronic states", "method": {"name": "r²SCAN+rVV10, with Löwdin's projections of the states", "program": "our DFT code", "known_error": "In our tests on 61 crystals, our DFT code and VASP agreed within 0.05 eV on a centre and 1 point on a share nine times in ten, but another choice of orbitals often changes a share by 10 to 60% of itself, and typically moves a centre by 0.1 eV, or by 0.3 for an early metal's d and 0.7 for a metal's p."}, "notes": ["Our DFT code projects the states on free atoms' orbitals, made orthogonal by Löwdin's method, and our own script averages over energy, so counts and shares are approximate.", "A shell's centre is the mean energy of the middle 80% of its filled states, over all its element's atoms, and its marks are the means around their 10% and 90% points. Its count includes its share of the bonds, so a formally empty shell has one too.", "Energies are from the valence-band top, and states are counted down to −17 eV. A shell may have gaps between its marks, so its centre is a mean and needn't be a level. Weight in a distant band can pull a mark far out, and the centre too.", "The shares of the highest filled and the lowest empty state are means over any states that are degenerate with them. Those within 0.3 eV can differ, since a flatter band nearby can outweigh that state.", "The rest of the states lies in shells that aren't named, such as most elements' outer s, or in no orbital, as between the atoms. Most metals' empty p shells aren't projected on, so their neighbours' counts and shares take in part of that weight.", "The empty d shells of Sr and Ca are projected on for the shares, and not for the counts.", "The d shells of Sr and Ca are wide enough to take in part of the neighbours' states, so their weight in the filled states can be too high.", "These states are calculated without spin–orbit coupling, which would split Sn 5p.", "The remaining notes are on the crystal's structure and ground state.", "The gap of a halide in r²SCAN+rVV10 is typically 25 to 35% too narrow, by our tests."], "values": {"filled_shells": {"Sn 5s": {"electrons_per_atom": 1.9, "centre_eV": -4.18, "lower_mark_eV": -7.5, "upper_mark_eV": -0.2}, "Sn 5p": {"electrons_per_atom": 1.3, "centre_eV": null, "lower_mark_eV": null, "upper_mark_eV": -1.6}, "Cl 3p": {"electrons_per_atom": 5.6, "centre_eV": -2.32, "lower_mark_eV": -3.8, "upper_mark_eV": -1.2}}, "shares_within_0.3_eV_of_the_valence_band_top_percent": {"Cl 3p": 59, "Sn 5s": 32, "Sn 5p": 6, "Ca 3d": 1, "Sr 4d": 1, "the rest": 2}, "shares_within_0.3_eV_of_the_conduction_band_bottom_percent": {"Sn 5p": 65, "Cl 3p": 9, "Ca 3d": 4, "Sr 4d": 3, "Sn 5s": 2, "the rest": 16}, "shares_of_the_highest_filled_state_percent": {"Cl 3p": 60, "Sn 5s": 33, "Sn 5p": 4, "Sr 4d": 2, "the rest": 1}, "shares_of_the_lowest_empty_state_percent": {"Sn 5p": 63, "Ca 3d": 7, "Cl 3p": 6, "Sr 4d": 6, "Sn 5s": 2, "the rest": 16}}, "structure": {"cell": {"a": 5.989, "b": 6.671, "c": 8.835, "alpha": 90.57, "beta": 90.53, "gamma": 90.25}, "sites": [["Sr", "1a", 0, 0, 0], ["Ca", "1b", 0, 0, 0.5], ["Sn", "2i", 0.5249, 0.5041, 0.2558], ["Cl", "2i", 0.2072, 0.19, 0.2641], ["Cl", "2i", 0.2703, 0.1128, 0.7412], ["Cl", "2i", 0.2549, 0.6654, 0.4541], ["Cl", "2i", 0.2614, 0.6464, 0.0442]], "relaxed_in": "r²SCAN+rVV10", "starting_structure": "a calculated one from the Alexandria database"}, "ground_state": {"method": "r²SCAN+rVV10", "program": "our DFT code", "energy_above_hull_meV_per_atom": 58, "magnetic_order": "none"}, "notes_on_the_results": {"notes": ["Part of Sn 5p lies far down, among the s bands, which pull its lower mark down to −14.6 eV, and can pull its centre too, which comes out at −4.84 eV, so neither is given as a value."]}, "run_times": {"this_property": ["Our DFT code, r²SCAN+rVV10 single point with density of states, 2 runs (12 atoms, 60 k-points, 630-point k-mesh for the density of states): 84 s to 1.7 min each on 16 vCPUs (Intel Xeon).", "Of these, the runs added for the analysis of the shells (methods run: r²SCAN+rVV10) used 27 vCPU-minutes.", "Of these, the runs added for the analysis of the band edges (methods run: r²SCAN+rVV10) used 22 vCPU-minutes.", "A calculation may also rest on runs that weren't added for it."]}}